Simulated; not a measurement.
{"film": "amorphous In₂O₃", "defect": "one added H", "method": "Plane-wave PAW DFT in VASP 6.6.1, with the potentials In_d, Ga_d_GW, Zn, O and H, at 450 eV, in a periodic amorphous cell of about 72 metal atoms, made self-consistent at the one k-point (¼, ¼, ¼). Each run begins with a rough one in PBEsol, which in a charged cell gives a BRMIX warning, as it starts from neutral atoms. Every run is a single point at a structure that r²SCAN relaxed in our DFT code, in a cell that a learned potential had quenched. A defect's structure is a minimum from a search about one site. It needn't be the lowest there, nor its charge the stable one. The cell has one defect for about 100 O, and a uniform background cancels any charge. Its O are matched to the perfect film's by the least movement, which also names any vacant site, and a distance from the defect is from the nearest of that site and its H. r²SCAN and LAK are meta-GGAs, and HSE06 is a screened hybrid. A shift is a core electron's binding energy, as XPS sees it, less its element's mean in the perfect cell. An initial-state shift has no hole, and is that of the depth of r²SCAN's 1s level, for the metals too. A shift with the hole comes from the cost in total energy of taking an electron from one atom's O 1s, In 3d, Ga 2p or Zn 2p shell and out of the cell, while the valence electrons relax, without spin, and the atoms and the other core electrons are held. That cost less the 1s level's depth is set against its mean over eight O, or two atoms of that metal, drawn at random from the perfect cell, and the difference is added to the initial-state shift. A defect's cell is aligned with the perfect one on the levels of the half of the atoms that lie furthest from the defect. The atoms described are any hydroxyl's O, the nearest metal to any H on metal and, where electrons are trapped, the nearby metal or pair of metals whose spheres gain most s electrons in r²SCAN. Beside an H, those must also match the metals that hold the electrons in our DFT code. If that leaves no O or no metal, the most changed one is added, which is that within 4 Å whose 1s level the defect moves most, up or down. In, Ga and Zn count as bonded to O within 2.65, 2.35 and 2.5 Å, and to H within 2.45, 2.2 and 2.25, and H to O within 1.3.", "film's_making": "The film is modelled by 7 cubic, periodic and stoichiometric cells of 180 atoms, with no surface and no hydrogen of their own. A learned potential cooled each from a melt, at 30 K/ps from 1,900 to 700 K, at no pressure. Most compositions were cooled more slowly, but those like this one then tend to crystallise. 5 more of this film's cells were dropped for beginning to crystallise. r²SCAN relaxed the cells to zero pressure, though a cube keeps a shear stress of about 1 GPa, and aged them: it put a vacancy (neutral, and +2) or a proton at each O, or a hydride beside each metal atom, relaxed, undid that and relaxed again, and kept any form that was over 0.04 eV lower with no O–O or metal–metal bond. A wider search can still find lower ones. A sputtered or ALD film isn't made so, and its structure may differ.", "known_errors": "An initial-state shift can have the wrong sign beside a defect: in our first 450 or so defects, r²SCAN's hole added 0.4 to 1.0 eV at a hydroxyl, and took 0.3 to 1.0 eV from a metal with trapped electrons, 0.2 ± 0.1 from a hydride's metal and 0.1 ± 0.2 from an O beside a vacancy. Beside a charged defect that was alone, with no free carriers, the shifts would be roughly 0.2 eV higher for each positive charge and lower for each negative one, which can be 100% of them, and that isn't added. The few drawn atoms leave the zero of the shifts with a hole unsure by about 0.04 eV, or 8% of a shift of 0.5 eV. In five defects' cells, a cutoff of 600 eV or four k-points moved r²SCAN's shifts by at most 0.01 eV, or 2% of their mean size. Between gases, such shifts were within about 5% of those of PySCF with all electrons, though each metal had only two or three gases. No larger cell was tried, and no second code has repeated a film.", "lab_check": "Against hydroxyls' measured O 1s shifts in eight crystalline hydroxides and oxyhydroxides, r²SCAN's were 14% (0.16 eV) off on average, mostly too small, which passes our bar of 25%. LAK's and HSE06's were 12% off. In amorphous InGaZnO₄, ZnGa₂O₄ and ZnAl₂O₄, seven separations of O 1s from a metal's line, less the same in that metal's own oxide, were 92% (0.23 eV) off in r²SCAN, which misses that bar, though the sources themselves scatter by 0.1 to 0.3 eV. The shifts of metal–metal bonds in GaSe and InSe had the right sign and were 33% too small, but are too few for a test. No shift at a vacancy or a hydride was checked.", "series": "XPS shifts: added H atoms in amorphous In₂O₃", "cell": {"name": "cell 5, site 174", "atoms_with_no_defect": "In72 O108", "side_Å": 13.43, "film's_density_g/cm³": 6.77}, "charge": "−1", "hydrogen_is": "H on metal", "atoms_within_4_Å_of_the_defect_or_described_below,_by_their_numbers_in_this_cell,_xyz_in_Å": "H 180: 0.00 0.00 0.00; In 67: 0.12 -0.19 -1.80; In 22: -1.92 0.51 0.36; O 174: 1.87 -0.16 1.44; O 121: -0.63 1.69 1.70; O 92: -1.94 -0.83 -1.49; O 108: 0.65 -2.38 -0.97; O 163: -1.29 2.08 -1.04; O 131: 1.63 1.70 -1.46; In 57: 0.31 2.87 0.10; In 60: 2.00 -2.19 0.84; In 54: 0.61 0.66 3.00; O 109: -2.50 -0.71 1.97; In 41: 3.09 1.16 0.02; O 91: 1.60 -0.71 -3.24; O 120: 2.27 2.86 1.03; O 171: -0.80 0.35 -3.73", "about_this_form": ["This form came from a search for H on metal, which usually isn't the lowest at this charge: in r²SCAN a hydroxyl beside a metal–metal bond is often lower.", "The film doesn't go back once this defect is undone, so its changes include a lasting rearrangement."], "atoms": [{"line": "O 1s of atom 163", "is": "the most changed O within 4 Å", "neighbours_(and_how_many_O_each_metal_has)": "In at 2.07 Å (5 O), In at 2.12 Å (6 O), In at 2.20 Å (5 O)", "from_the_defect_Å": 2.66, "in_the_perfect_film": "In at 2.12 Å (6 O), In at 2.13 Å (5 O), In at 2.25 Å (5 O), In at 2.45 Å (6 O)", "moved_from_there_Å": 0.14, "initial-state_shift_in_r²SCAN_eV": -0.36, "of_which_the_change_from_the_perfect_film_eV": -0.48, "shift_with_the_hole_eV": {"r²SCAN": -0.34, "LAK": -0.35, "HSE06": -0.38}}, {"line": "In 3d of atom 67", "is": "the nearest metal to an H on metal", "neighbours": "O at 2.13, 2.18, 2.22, 2.40 and 2.44 Å; H at 1.81 Å; nearest metal In at 3.05 Å", "from_the_defect_Å": 1.81, "in_the_perfect_film": "O at 2.14, 2.18, 2.18, 2.20, 2.29 and 2.45 Å; nearest metal In at 3.21 Å", "moved_from_there_Å": 0.29, "initial-state_shift_in_r²SCAN_eV": 0.38, "of_which_the_change_from_the_perfect_film_eV": 0.14, "shift_with_the_hole_eV": {"r²SCAN": 0.17, "LAK": 0.17, "HSE06": 0.16}}], "other_atoms_within_4_Å": {"columns": "the atom (and its neighbours), its distance from the defect in Å, its initial-state shift in r²SCAN, and the change in that from the perfect film, in eV", "rows": ["In 22 (5 O and 1 H, was 5 O) 2.02 -0.29 -0.04", "O 174 (In4, was In3) 2.37 0.04 0.27", "O 121 (In4, was In3) 2.48 -0.03 0.03", "O 92 (In4) 2.58 -0.07 -0.24", "O 108 (In4, was In3) 2.65 -0.30 0.33", "O 131 (In5) 2.77 0.07 0.15", "In 57 (6 O) 2.89 -0.08 -0.16", "In 60 (5 O) 3.08 0.05 0.18", "In 54 (5 O) 3.13 0.21 -0.12", "O 109 (In3) 3.26 -0.37 -0.01", "In 41 (6 O) 3.30 0.03 0.23", "O 91 (In4) 3.69 0.30 0.09", "O 120 (In3) 3.79 -0.20 -0.23", "O 171 (In4) 3.84 0.24 -0.01"]}, "initial-state_shifts_in_r²SCAN_of_the_cell's_108_O": {"mean_change_from_the_perfect_film_of_the_10_within_4_Å_eV": -0.01, "greatest_eV": {"here": 0.65, "at_the_same_sites_in_the_perfect_film": 0.71}, "number_over_+0.8_eV": {"here": 0, "at_the_same_sites_in_the_perfect_film": 0}}, "rough_addition_to_the_shifts_beside_the_defect_if_it_were_alone,_with_no_background_or_free_carriers,_as_a_point_charge_in_the_film's_calculated_static_permittivity_eV": -0.16, "mean_seconds_for_one_hole_on_16_vCPUs,_with_the_last_two_starting_from_r²SCAN's_orbitals": {"the start in PBEsol": 192, "r²SCAN": 270, "LAK": 396, "HSE06": 1876}, "run_times": ["r²SCAN ground state, with core levels and field gradients, in VASP, 2 runs (180 to 181 atoms): 586 to 911 s each on 16 vCPUs (AMD EPYC, Intel Xeon).", "single points with a core hole in r²SCAN, then LAK, then HSE06, in VASP, 2 runs (181 atoms): 2,386 to 3,085 s each on 16 vCPUs (AMD EPYC, Intel Xeon).", "LAK ground state, with core levels and field gradients, in VASP (181 atoms): 888 s on 16 vCPUs (AMD EPYC).", "HSE06 ground state, with core levels and field gradients, in VASP (181 atoms): 4,171 s on 16 vCPUs (AMD EPYC)."]}